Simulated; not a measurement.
{"formula": "SnS", "space_group": "Cmc2_1", "property": "piezoelectric response", "method": {"name": "r²SCAN+rVV10, from the Berry phases and stresses of strained cells, the Born charges and the vibrations at Γ, at 0 K, with the response to a field in r²SCAN", "program": "dft", "known_error": "In our tests of r²SCAN on three crystals like wurtzite, d₃₃ was 2 to 20% from the measured one, and a soft crystal's coefficients, or those whose electrons' and atoms' parts largely cancel, can be much further off."}, "notes": ["The coefficients are the independent ones of one domain, in Voigt's notation, with x along a and y in the plane of a and b. e is for a held strain, and d for a free crystal. Both change sign in the inverted crystal.", "The values leave out spin–orbit coupling.", "The remaining notes are on the crystal's structure and ground state.", "A real form can lie above another if it is made at high pressure or temperature. DFT can also misrank two forms, as r²SCAN puts rutile above anatase, and hcp Co above bcc."], "caution": "Some of these results are doubtful; see the notes after them.", "values": {"largest_longitudinal_e_C_per_m2": 1.94, "largest_longitudinal_d_pC_per_N": 88.2, "largest_shear_d_pC_per_N": 92.3, "size_of_hydrostatic_d_pC_per_N": 39.8, "largest_longitudinal_g_mV_m_per_N": 185, "largest_thickness_coupling_k2_percent": 25.7, "largest_shear_thickness_coupling_k2_percent": 23.2, "largest_clamped_film_e31f_C_per_m2": 2.02, "largest_harvesting_figure_GPa": 10.4, "e_C_per_m2": {"e15": -0.95, "e24": 0.76, "e31": 0.27, "e32": 0.32, "e33": -1.94}, "d_pC_per_N": {"d15": -25.0, "d24": 40.8, "d31": 37.4, "d32": 11.0, "d33": -88.2}, "elastic_constants_GPa": {"C11": 81.7, "C12": 16.9, "C13": 33.6, "C22": 52.3, "C23": 10.1, "C33": 37.6, "C44": 18.5, "C55": 38.0, "C66": 21.0}}, "structure": {"cell": {"a": 3.977, "b": 11.472, "c": 4.328}, "sites": [["Sn", "4a", 0, 0.1212, 0], ["S", "4a", 0, 0.3451, 0.103]], "relaxed_in": "r²SCAN+rVV10", "starting_structure": "a calculated one from the Alexandria database"}, "ground_state": {"method": "r²SCAN+rVV10", "program": "dft", "energy_above_hull_meV_per_atom": 7, "magnetic_order": "none"}, "notes_on_the_results": {"notes": ["The longitudinal e is largest in size along c, at −1.94 C/m². Of that, +0.21 comes from the electrons with the atoms held, and −2.15 from the atoms' shifts, to which the vibration at 186 cm⁻¹ (66% S and 34% Sn, by kinetic energy) gives −1.92.", "A plate's most nearly longitudinal thickness vibration has a coupling k² of up to 25.7%, with the plate's normal along c. Along it, the static permittivity with the cell held is 32.9, and the stiffness against stretching is 38 GPa. A shear thickness vibration's k² is up to 23.2%, with the normal along (x, y, z) = (0.57, 0.00, 0.82). Its motion is along (x, y, z) = (−0.68, 0.00, 0.74), with an e of 0.98 C/m² in size and a stiffness at zero field of 10.9 GPa. The static permittivity along that normal is 32.6.", "In a film that its substrate holds in the plane, the transverse coefficient e₃₁,f, which is the charge on its faces for a stretch in the plane, is up to 2.02 C/m² in size, with the film's normal along c. With that normal, e₃₁,f is +2.02 C/m² for a stretch along (x, y, z) = (1.00, 0.00, 0.00), against +0.84 for one across that. Of the +2.02, +0.83 comes from the electrons with the atoms held, and +1.19 from the atoms' shifts, to which the vibration at 86 cm⁻¹ (79% Sn and 21% S, by kinetic energy) gives +0.66. The harvesting figure e₃₁,f²/ε is up to 10.4 GPa, with the normal along c, where the film's relative permittivity is 44.3.", "In size, the largest longitudinal d is 88.2 pC/N, along c. The largest voltage coefficient g of a plate with electrodes on its faces, which is d over the free crystal's permittivity, both along its normal, is 185 mV m/N, along c. The largest shear coefficient of any cut is 92.3 pC/N in size, with the field along (x, y, z) = (0.61, 0.00, 0.79), and the shear in a plane that contains the field. The hydrostatic coefficient, which is the polarisation that an equal pressure on all sides gives, is 39.8 pC/N in size. For a field along the polar axis, in whichever sense gives the larger result, the least of the three principal strain coefficients is −37.4 pC/N.", "A run warned that its k-mesh is coarse for the Berry phase, since the states at two neighbouring points overlap by only 0.78. So e and the figures that follow from it may be off, by an amount that we haven't tested.", "The remaining notes are on the crystal's structure and ground state.", "The crystal lies 7 meV per atom above another structure of this formula, a measured one (COD 8104281) in space group Pnma.", "At its size, the gap in r²SCAN+rVV10 is typically 20 to 40% too narrow, by our tests, and can be under half the real one."]}, "run_times": {"this_property": ["r²SCAN+rVV10 finite-difference Γ-point phonons with their ground state (4 atoms, 216 k-points): 17 s on 16 vCPUs (Intel Xeon).", "r²SCAN DFPT permittivity and Born charges with their ground state (4 atoms, 216 k-points, 675-point k-mesh for the density and further k-points of its own for the field's response): 37 s on 4 vCPUs (AMD EPYC).", "r²SCAN+rVV10 single point with Berry-phase polarisation, 7 runs (4 atoms, 648 k-points): 27 to 39 s each on 4 vCPUs (Intel Xeon), summing to 4.1 min.", "Together these used 24 vCPU-minutes."]}}